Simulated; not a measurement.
{"film": "Mo", "face": "Mo(111)", "precursor": "MoCl5", "co_reactants": ["N2H4"], "about": "A calculated cycle of thermal atomic layer deposition (ALD), in growth on one face of the film itself, so it says nothing of nucleation on another material. Its values are calculated, and use a measurement only where they say so. The precursor and the process may never have been tried, and volatility wasn't calculated. * marks an adsorbed species, (g) a gas and (s) a solid. Formulas show which atoms are joined, and no multiple bonds.", "caveat": "In rev-vdW-DF2's tests of this slab with Cl, CO and an adatom, a finer k-mesh than the energies' moved an energy of adsorption by up to 0.03 eV (1.5%), a wider cell (where the site was the same) by 0.010 eV (0.6%), and more held layers by 0.06 eV (3.7%), where the percentages are of those energies' mean size.", "series": ["Thermal ALD on Mo(111) with N2H4, in which the metal's precursor changes", "Thermal ALD on Mo(111) from MoCl5, in which the co-reactant changes", "Thermal ALD from MoCl5 and N2H4, in which the film or its face changes"], "conditions": "MoCl5 at 10 Pa for 2 s, then N2H4 at 100 Pa for 10 s, each followed by 5 s in vacuum.", "method": {"slab": "The slab was cut from the crystal at rev-vdW-DF2's lattice (a = 3.149 Å), and is 9.7 Å thick, with its lowest 50% of atoms held. In rev-vdW-DF2 its surface energy is 8% above that of the lowest face that was tried, (110).", "dft": "Plane-wave PAW DFT in our DFT code. Each adsorbed fragment and each step was calculated alone on a slab about 11 to 14 Å wide. Learned potentials proposed poses and paths, and rev-vdW-DF2 gave the structures and the adsorbates' harmonic vibrations. r²SCAN+rVV10, optB88-vdW and RPBE are single points on those. optB88-vdW is close kin to rev-vdW-DF2, so their agreement shows little. RPBE has no dispersion, and can leave a molecule unbound on those structures, which acts as a false barrier to its landing, so its kinetics means little for bulky precursors.", "network": "The steps were listed by rule: the loss of each ligand, the scissions of small fragments, chosen transfers of H and of ligands, and the ways to volatile products. A step outside that list may be faster. A metal complex or silane that any of our cycles doses is taken only in the pose in which it lands, even where a step makes it on the face. Some have a form that is lower by 0.2 to about 2 eV, so such a step can be far too slow.", "rates": "Harmonic transition-state theory, on the adsorbates' own modes less a saddle's lowest, with those under 50 cm⁻¹ raised to that, and ideal gases with their full entropy. There's no tunnelling, and equivalent paths count once. Diffusion and a molecule's landing in its adsorbed state are assumed to have no barrier. An atom joins or leaves a solid, with no barrier, as a bare adatom. On a flat face a lone one usually lies well above the solid, so the last ligand may leave more easily at a real step or island. A metal atom can also do so with one of the face's O, as at a kink, and in a further run with one halogen. Either can give etching, which may or may not be real. Where DFT's layers of a compound film's own elements, or of Al or Zn, gather into islands, atoms also pass straight between those and the solids, which can speed etching as well as growth, though a step's values are a lone adatom's. Other atoms first have to leave theirs.", "simulation": "Our own mean-field rate equations, with 15 sites a nm² and nothing fitted to measurements, ran from the clean face for up to 100 cycles. Residues can go on building up for thousands, so even a growth that isn't marked as still changing may later fall, or stop. By-products never return, one with a metal, Si or B but no C or H leaves no faster than its vapour pressure in that functional allows (where it isn't also a reactant, and the calculated solids and 100 Pa of O2 can make it up; RPBE's is often many powers of ten above the others', and can give false etching), and the face keeps its structure. In a cycle, residues stay on top and block the face, and a solid that their chemical potentials favour is only noted. The precursor was also run by itself, on the steps that all its cycles on this face share, and once more with its metal's carbides, nitrides, oxides and phosphides free to grow and one atomic layer of the film within reach. Any carbon of its own can also become graphite, with no barrier, in a third such run, and in no other. In those three its own O, and its N except on a nitride, are crowded as its other fragments are. No other solid has a surface of its own, so the model can miss the growth of an oxide that ends a real window. The cycles ended sooner only where they repeated exactly, or were very slow to integrate. Any others are marked as still changing if their deposit varied by over 5% plus 0.005 atoms a nm² in the last 30, unless they swing. A swing's mean can depend on the time steps. Bare foreign adatoms that are under 1e-20 a site name no solid, unless the face also holds islands of them, or bare carbon chains.", "crowding": "A fragment's binding weakens as in DFT's layers of it, or of one with the same two or more atoms other than H, and steeply beyond the densest, which a small cell can make too sharp for a large ligand. Any other, and NH3, is raised by the layer's spreading pressure times its van der Waals footprint, and if it's volatile by at most its binding. Any attraction in DFT's layers is left out, unless single atoms gather into islands. A gas with a calculated vapour pressure counts as volatile above 1e-4 Pa, a sharp switch that can itself start or stop the growth. Only this cycle's own layers lend their curves, so another cycle on this face may crowd the same fragment differently. A molecule that may lie on top of the layer takes almost no room, so one that evaporates slowly can pile up past a layer. A metal complex's saddle is raised as its reactants are, and any other by the mean of its two sides. There are no hydrogen bonds between unlike species, so NH3 and H2O are hindered too much. In 5678 of our rev-vdW-DF2 calculations of a fragment or a saddle in a layer of another, made after this rule was chosen, the mean rise was 0.52 eV, and 0.80 eV by this rule, whose mean error was 0.50 eV (77% of the rises' mean size). 40% of those layers were of O, CO, Cl or F, and 75% on pure metals. A full layer can jam, since a step's products need their whole size in it, which can give a false lack of growth. Growth can be very sensitive to those sizes: making one residue 7% smaller cut one cycle's a hundredfold, and giving fragments that differ only in H their own sizes, in place of one, moved some onsets by over 200 K, in several functionals alike. The model also assumes that H crowds only H, that bare metal atoms crowd only each other, that a co-reactant's own O, N, halogen, Si, B, Al or Zn species crowd only each other (but for O beside a halide or oxide precursor), and that all the rest crowd each other. In DFT's layers those groups do crowd each other. The assumption stands in for a real layer's defects and for reactions on top of it, so the groups' amounts can add up to more than a real face holds. One further run has a single group."}, "checks_against_measurements": ["This model missed our pass mark against published processes (70% of each outcome right, and temperatures within 50 K, better than guessing their median and 75% in order). So did an earlier version, whose cases guided its changes. It ran at its own doses, on flat faces, and is fitted to no case, but wasn't built blind to any. Growth counted, self-limited or not, at any temperature that the paper tried, unless one foreign solid stayed favoured. The figures are rev-vdW-DF2's. Its new cases are too few for a pass. Of 6 processes that grew the metal, it grew it in 3, but all of those are just old cases with one more dose. In 6 that grew an oxide or a nitride, it grew no metal, but nothing else either. For 7 precursors, its temperatures of decomposition were a mean 219 K from the published ones (42% of the absolute temperature; +162 K with its sign), or 120 K (23%; +40 K) if their carbon can become graphite, against 85 K for guessing their median. Many of the published ones are only upper bounds, and one is disputed. On the old cases, which are no test of the changes, it grew the metal in 19 of the 24 that did (RPBE in 4, and rev-vdW-DF2 in 2 if every adsorbate crowds every other), and wrongly in 3 of the 11 that didn't. It was off by 78 K (16%; +58 K) in 18 lowest reported temperatures of growth, against 47 K for guessing, and by 267 K (50%; +255 K) in 8 of decomposition, or 126 K (24%; +37 K) with graphite, against 86 K. Temperatures outside 50 to 650 °C count as those ends, and without graphite 9 of the 15 precursors didn't decompose below 650 °C. Most of the processes that grew the metal burn the ligands of Ru, Rh or Ir, and none confirms the model's growth from a chloride, or of a silicide or an aluminide.", "The model also missed our pass mark on published processes for Co, Cu, Ni, Pt, W and four nitrides, with no silicide or aluminide among them. They were listed beforehand, but the model was then changed after runs on closely related cycles, and a few weren't calculated. In rev-vdW-DF2 it grew the metal in 13 of 15 that did (7 if every adsorbate crowds every other, and 4 in RPBE), though two of those were only a Cu precursor's own decomposition. The count stayed at 13 until more of nitrogen's steps were added, which made it 14, but that came after these results had been seen, so the gain is no test. It grew the metal in just 2 of 12 more that had been set aside as poorer tests. It grew a conducting nitride in 2 of 10 that did, and only from 450 °C. Of 28 that gave an oxide, another nitride or nothing, it wrongly grew the conductor in 11 (4 with that crowding), and nothing in 14. With O₂ or O₃ as the only co-reactant, all 12 processes of Co, Cu, Ni and W really gave oxides, but it gave the metal in 7. It was off by a mean 122 K (23% of the absolute temperature; +89 K with its sign) in 11 lowest reported temperatures of growth, most of all on the nitrides, against 79 K for guessing their median. In 11 temperatures of decomposition, many only bounds and none on Cu or Ni, it was off by 264 K (51%; +264 K), or 135 K (26%; +84 K) with graphite, against 66 K. Those figures count as 650 °C the 2 that didn't grow below that, and the 7 that didn't decompose (1 with graphite).", "Against the tabulated enthalpies of 26 whole reactions of 12 precursors (halides, carbonyls and RuO₄), for each molecule of precursor, the mean absolute error was 1.57 eV (47% of the mean size) in rev-vdW-DF2, 1.59 (47%) in r²SCAN+rVV10, 1.94 (57%) in optB88-vdW and 1.76 (52%) in RPBE. Every one was too far uphill in every method, so the methods' spread doesn't show this error. VASP repeated three of them in all but RPBE, and was a further 0.05 to 0.36 eV uphill (2% to 13% of the error). In rev-vdW-DF2, 93 differences between them of over 0.3 eV (5.1 on average) were 15% off, and 95% had the right sign. So rev-vdW-DF2 missed our pass mark (0.5 eV and 15%). For 3 that burn two precursors' ligands, the mean absolute error was 5.53 eV (8.9% of the mean size) in rev-vdW-DF2, 4.46 (7.1%) in r²SCAN+rVV10, 5.67 (9.1%) in optB88-vdW and 4.88 (7.8%) in RPBE. So rev-vdW-DF2 missed our pass mark (the same).", "Against 15 barriers of small molecules on Ru, Rh, Ir and NiAl, derived from measurements (three are those of functionals that match molecular beams, one of them RPBE), the mean absolute error was 0.41 eV (46% of the mean size) in rev-vdW-DF2, 0.50 (55%) in r²SCAN+rVV10, 0.35 (39%) in optB88-vdW and 0.16 (18%) in RPBE. On average rev-vdW-DF2 put the 7 from the gas 0.56 eV (77%) too low, the 5 splittings on the surface 0.29 eV (31%) too low and the 3 recombinations 0.28 eV (22%) too high. In rev-vdW-DF2, 29 differences between them of over 0.2 eV (0.87 on average) were 58% off, and 86% had the right sign. So rev-vdW-DF2 missed our pass mark (0.2 eV and 25%, with differences under 50% off and 85% right in sign). RPBE met it. Trends between faces are barely tested. No measured case had a halogen, a precursor or a large ligand, or was on Mo or a silicide.", "Against 9 binding energies of H, O and small molecules on Ru, Rh and Ir, derived from measurements, the mean absolute error was 0.33 eV (29% of the mean size) in rev-vdW-DF2, 0.49 (43%) in r²SCAN+rVV10, 0.33 (29%) in optB88-vdW and 0.29 (25%) in RPBE. In rev-vdW-DF2, all of them were too strong. RPBE's error is mostly that of NH₃ and two alkanes, which it binds too weakly or not at all. In rev-vdW-DF2, 7 differences between them of over 0.2 eV (0.61 on average) were 25% off, and 100% had the right sign. So rev-vdW-DF2 missed our pass mark (0.2 eV and 25%, with differences under 50% off and 85% right in sign). Trends between faces are barely tested. No measured case had a halogen, a precursor or a large ligand, or was on Mo or a compound."], "this_network": {"fragments": 21, "steps": {"with a saddle": 26, "with no saddle on their lowest proposed path": 1, "with an estimated top": 1, "dropped, since a fragment of theirs falls apart by itself": 3}, "layers": 6}, "how_steps_are_given": "Each functional's list is the reaction energy and the barrier (electronic, in eV), and log10 of the rate constant per second at 200, 300 and 400 °C. All are for the bare face, and count from reactants that lie apart, so crowding changes them. A rate is the constant times each reactant's coverage, and a landing's is for one site at its dose's pressure. The bonds and the prefactor are rev-vdW-DF2's, and the prefactor goes with the electronic barrier at 300 °C. The lists of fastest steps rank only scissions, chosen transfers and desorption, and not additions or most other reverse steps, which may be faster.", "cycle": {"simulation": "rev-vdW-DF2's at 400 °C", "outcome": "etching", "route": "A closed route for one unit of film, which doesn't run at any useful rate. It's pieced together from the commonest steps in any of that simulation's cycles, with a preference for taking up a co-reactant and for ordinary by-products.", "net": {"reaction": "MoCl5(g) + 5/4 N2H4(g) → Mo(s) + 5/4 N2(g) + 5 HCl(g)", "electronic energy, and free energy at 200, 300 and 400 °C with each gas at 1 bar, in eV": {"rev-vdW-DF2": [0.4, -2.69, -3.21, -3.73], "r²SCAN+rVV10": [0.7, -2.39, -2.92, -3.44], "optB88-vdW": [0.6, -2.49, -3.01, -3.53], "RPBE": [-0.02, -3.11, -3.63, -4.15]}, "agreement": "The functionals agree on the sign at 300 °C, where they differ by up to 0.71 eV, or 22% of its mean size.", "by_other_methods": {"about": "Enthalpy at 298 K, partly from measurement. The gases and the solid's free atoms are in each method, in Gaussians, with rev-vdW-DF2's vibrations. The atoms condense by their elements' measured enthalpies of sublimation (CRC Handbook, 2000), and a compound forms from its elements in rev-vdW-DF2. It has no spin–orbit coupling, whose lowering of a heavy atom would put deposition further downhill. No rate or simulation uses it. Against the tabulated enthalpies of 12 reductions of gaseous halides and oxides by H₂, the mean absolute error was 0.46 eV (20% of the mean size) in ωB97M-V, 0.55 (23%) in ωB97M(2) and 0.35 (15%) in CCSD(T). So ωB97M-V missed our pass mark (0.5 eV and 15%). On the 26 reactions by which the slabs' methods were checked, the mean absolute error was 0.72 eV (21% of the mean size) in ωB97M-V, 0.85 (25%) in ωB97M(2) and 0.32 (9.4%) in CCSD(T). On the 3 that burn ligands, the mean absolute error was 1.68 eV (2.7% of the mean size) in ωB97M-V, 1.68 (2.7%) in ωB97M(2) and 0.32 (2.1%) in CCSD(T) (on the 1 that gave a value). No scored case had Rh or Ir.", "enthalpy_at_25_°C_eV": {"CCSD(T)": -2.24, "ωB97M-V": -2.07, "ωB97M(2)": -1.83}}}, "doses": [{"dose": "MoCl5", "sum": "2/3 Mo(s) + MoCl5(g) → 5/3 MoCl3*", "steps": [{"step": "MoCl5(g) → MoCl5*", "rev-vdW-DF2": [-6.95, 0.0, 3.7, 3.6, 3.6], "r²SCAN+rVV10": [-7.53, 0.0, 3.7, 3.6, 3.6], "optB88-vdW": [-6.86, 0.0, 3.7, 3.6, 3.6], "RPBE": [-4.98, 0.0, 3.7, 3.6, 3.6]}, {"step": "MoCl5* → MoCl2* + 3 Cl*, with no saddle by assumption", "note": "Many starts of MoCl5* fell apart as they relaxed on the learned potential PET-MAD, so the simulation lets it split and rejoin with no saddle, beside any path that has one. DFT didn't test that.", "reaction_energy_eV": {"rev-vdW-DF2": -2.93, "r²SCAN+rVV10": -3.2, "optB88-vdW": -2.94, "RPBE": -3.15}}, {"step": "MoCl2* + Cl* → MoCl3*", "times": "5/3", "rev-vdW-DF2": [0.18, 0.43, 7.7, 8.5, 9.1], "r²SCAN+rVV10": [0.24, 0.51, 6.8, 7.8, 8.4], "optB88-vdW": [0.18, 0.4, 8.1, 8.8, 9.3], "RPBE": [0.14, 0.32, 8.9, 9.5, 9.9], "bonds_at_the_saddle": "Mo–Cl 3.53 Å", "log10_prefactor": 12.3}, {"step": "Mo(s) → Mo*", "times": "2/3", "reaction_energy_eV": {"rev-vdW-DF2": 0.21, "r²SCAN+rVV10": 0.24, "optB88-vdW": 0.19, "RPBE": 0.17}}, {"step": "Mo* + Cl* → MoCl*", "times": "2/3", "rev-vdW-DF2": [-0.15, 0.24, 9.7, 10.1, 10.4], "r²SCAN+rVV10": [-0.15, 0.26, 9.4, 9.9, 10.3], "optB88-vdW": [-0.14, 0.25, 9.5, 10.0, 10.3], "RPBE": [-0.24, 0.27, 9.3, 9.8, 10.2], "bonds_at_the_saddle": "Mo–Cl 3.20 Å", "log10_prefactor": 12.2}, {"step": "MoCl* + Cl* → MoCl2*", "times": "2/3", "rev-vdW-DF2": [0.03, 0.26, 9.4, 9.9, 10.3], "r²SCAN+rVV10": [0.07, 0.3, 9.0, 9.5, 9.9], "optB88-vdW": [0.03, 0.27, 9.3, 9.8, 10.2], "RPBE": [-0.03, 0.3, 9.0, 9.5, 9.9], "bonds_at_the_saddle": "Mo–Cl 3.09 Å", "log10_prefactor": 12.2}]}, {"dose": "N2H4", "sum": "5/3 MoCl3* + 5/4 N2H4(g) → 5/3 Mo(s) + 5/4 N2(g) + 5 HCl(g)", "steps": [{"step": "MoCl3* → MoCl2* + Cl*", "times": "5/3", "rev-vdW-DF2": [-0.18, 0.25, 10.2, 10.7, 11.0], "r²SCAN+rVV10": [-0.24, 0.28, 9.9, 10.4, 10.7], "optB88-vdW": [-0.18, 0.21, 10.5, 10.9, 11.2], "RPBE": [-0.14, 0.18, 10.9, 11.3, 11.5], "bonds_at_the_saddle": "Mo–Cl 3.53 Å", "log10_prefactor": 12.8}, {"step": "N2H4(g) → N2H4*", "times": "5/4", "rev-vdW-DF2": [-1.47, 0.0, 5.2, 5.1, 5.1], "r²SCAN+rVV10": [-1.61, 0.0, 5.2, 5.1, 5.1], "optB88-vdW": [-1.46, 0.0, 5.2, 5.1, 5.1], "RPBE": [-0.7, 0.0, 5.2, 5.1, 5.1]}, {"step": "MoCl2* → MoCl* + Cl*", "times": "5/3", "rev-vdW-DF2": [-0.03, 0.23, 10.2, 10.7, 11.0], "r²SCAN+rVV10": [-0.07, 0.24, 10.1, 10.6, 10.9], "optB88-vdW": [-0.03, 0.24, 10.2, 10.6, 10.9], "RPBE": [0.03, 0.34, 9.1, 9.7, 10.2], "bonds_at_the_saddle": "Mo–Cl 3.09 Å", "log10_prefactor": 12.7}, {"step": "N2H4* → NH2NH* + H*", "times": "5/4", "rev-vdW-DF2": [-1.15, 0.46, 9.6, 10.2, 10.6], "r²SCAN+rVV10": [-1.28, 0.47, 9.5, 10.1, 10.5], "optB88-vdW": [-1.17, 0.5, 9.2, 9.9, 10.3], "RPBE": [-1.06, 0.57, 8.4, 9.2, 9.7], "bonds_at_the_saddle": "N–H 1.32 Å", "log10_prefactor": 14.2}, {"step": "NH2NH* → NHNH* + H*", "times": "5/4", "rev-vdW-DF2": [-0.18, 0.81, 6.5, 7.7, 8.5], "r²SCAN+rVV10": [-0.23, 0.88, 5.8, 7.1, 8.0], "optB88-vdW": [-0.17, 0.88, 5.8, 7.1, 8.0], "RPBE": [-0.16, 0.89, 5.8, 7.0, 8.0], "bonds_at_the_saddle": "N–H 1.47 Å", "log10_prefactor": 14.8}, {"step": "NHNH* → NHN* + H*", "times": "5/4", "rev-vdW-DF2": [-0.48, 0.65, 7.9, 8.8, 9.4], "r²SCAN+rVV10": [-0.52, 0.7, 7.3, 8.3, 9.1], "optB88-vdW": [-0.44, 0.76, 6.7, 7.8, 8.6], "RPBE": [-0.21, 0.87, 5.5, 6.8, 7.8], "bonds_at_the_saddle": "N–H 1.35 Å", "log10_prefactor": 14.5}, {"step": "MoCl* → Mo* + Cl*", "times": "5/3", "rev-vdW-DF2": [0.15, 0.39, 8.5, 9.2, 9.7], "r²SCAN+rVV10": [0.15, 0.41, 8.2, 9.0, 9.5], "optB88-vdW": [0.14, 0.39, 8.5, 9.2, 9.7], "RPBE": [0.24, 0.52, 7.1, 8.1, 8.7], "bonds_at_the_saddle": "Mo–Cl 3.20 Å", "log10_prefactor": 12.6}, {"step": "NHN* → N2* + H*", "times": "5/4", "rev-vdW-DF2": [-0.58, 0.81, 5.9, 7.2, 8.1], "r²SCAN+rVV10": [-0.68, 0.83, 5.7, 7.0, 8.0], "optB88-vdW": [-0.55, 0.82, 5.9, 7.2, 8.1], "RPBE": [-0.56, 0.59, 8.3, 9.2, 9.8], "bonds_at_the_saddle": "N–H 1.27 Å", "log10_prefactor": 14.3}, {"step": "N2* → N2(g)", "times": "5/4", "rev-vdW-DF2": [1.41, 1.41, 1.6, 4.1, 5.9], "r²SCAN+rVV10": [1.54, 1.54, 0.1, 2.9, 4.9], "optB88-vdW": [1.26, 1.26, 3.2, 5.4, 7.0], "RPBE": [0.43, 0.43, 12.0, 12.7, 13.1], "log10_prefactor": 16.5}, {"step": "Cl* + H* → HCl(g)", "times": "5", "note": "No minimum was found for HCl*, whose pieces stand for it.", "rev-vdW-DF2": [2.69, 2.69, -13.6, -8.6, -5.2], "r²SCAN+rVV10": [3.01, 3.01, -17.0, -11.4, -7.6], "optB88-vdW": [2.73, 2.73, -14.0, -9.0, -5.5], "RPBE": [2.17, 2.17, -8.0, -4.0, -1.3], "log10_prefactor": 15.0}, {"step": "Mo* → Mo(s)", "times": "5/3", "reaction_energy_eV": {"rev-vdW-DF2": -0.21, "r²SCAN+rVV10": -0.24, "optB88-vdW": -0.19, "RPBE": -0.17}}]}]}, "competing_reactions": {"fastest_steps_of_each_reactant_and_ligand": {"MoCl5*": [{"step": "MoCl5* → MoCl4* + Cl*", "note": "Its lowest proposed path had no saddle. Any further barrier is the height of a pose on that path over the lowest one. In DFT further bonds parted beyond its top.", "rev-vdW-DF2": [-0.64, 0.0, 13.0, 13.1, 13.0], "r²SCAN+rVV10": [-0.69, 0.0, 13.0, 13.1, 13.1], "optB88-vdW": [-0.76, 0.0, 13.0, 13.0, 12.9], "RPBE": [-0.72, 0.0, 12.7, 12.6, 12.5], "log10_prefactor": 13.1}, {"step": "MoCl5* → MoCl2* + 3 Cl*, with no saddle by assumption", "values": "as above"}, {"step": "MoCl5* → MoCl5(g)", "rev-vdW-DF2": [6.95, 6.95, -54.8, -42.1, -33.2], "r²SCAN+rVV10": [7.53, 7.53, -61.0, -47.2, -37.5], "optB88-vdW": [6.86, 6.86, -53.8, -41.3, -32.5], "RPBE": [4.98, 4.98, -33.8, -24.8, -18.4], "log10_prefactor": 19.0}], "N2H4*": [{"step": "N2H4* → 2 NH2*", "rev-vdW-DF2": [-2.86, 0.26, 11.2, 11.6, 11.9], "r²SCAN+rVV10": [-3.1, 0.33, 10.4, 11.0, 11.3], "optB88-vdW": [-2.92, 0.22, 11.6, 11.9, 12.2], "RPBE": [-2.84, 0.28, 11.0, 11.5, 11.8], "bonds_at_the_saddle": "N–N 1.74 Å", "log10_prefactor": 13.9}, {"step": "N2H4* → NH2NH* + H*", "values": "as above"}, {"step": "N2H4* → N2H4(g)", "rev-vdW-DF2": [1.47, 1.47, 1.8, 4.4, 6.2], "r²SCAN+rVV10": [1.61, 1.61, 0.4, 3.3, 5.2], "optB88-vdW": [1.46, 1.46, 2.0, 4.6, 6.3], "RPBE": [0.7, 0.7, 10.1, 11.2, 12.0], "log10_prefactor": 17.4}]}, "the_precursor_alone": {"about": "One dose and purge of the precursor on the clean face at 400 °C, in rev-vdW-DF2's simulation.", "gases_given_off_less_taken_up_per_nm2": {"MoCl5(g)": -240, "MoCl4(g)": 240, "Cl2(g)": 120, "Cl(g)": 0.0062}, "left_on_each_nm2": {"Cl*": 2.2, "MoCl3*": 2.2, "Mo*": 0.97}, "doubt": "For its gases to leave at 400 °C, the model's crowding has to weaken their binding: MoCl4's by at least 3.0 eV and Cl2's by at least 3.8 eV. On a real face they may stay, or react in another way.", "one_of_its_routes": "MoCl5(g) → MoCl4(g) + 1/2 Cl2(g)", "steps": [{"step": "MoCl5(g) → MoCl5*", "values": "as above"}, {"step": "MoCl5* → MoCl4* + Cl*", "values": "as above"}, {"step": "MoCl4* → MoCl4(g)", "rev-vdW-DF2": [5.66, 5.66, -41.3, -31.0, -23.8], "r²SCAN+rVV10": [5.83, 5.83, -43.1, -32.5, -25.1], "optB88-vdW": [5.66, 5.66, -41.3, -31.0, -23.8], "RPBE": [3.8, 3.8, -21.5, -14.7, -9.9], "log10_prefactor": 18.7}, {"step": "2 Cl* → Cl2(g)", "times": "1/2", "note": "No minimum was found for Cl2*, whose pieces stand for it.", "rev-vdW-DF2": [5.98, 5.98, -48.2, -37.3, -29.6], "r²SCAN+rVV10": [6.59, 6.59, -54.7, -42.6, -34.2], "optB88-vdW": [6.04, 6.04, -48.9, -37.8, -30.1], "RPBE": [5.21, 5.21, -40.1, -30.6, -23.9], "log10_prefactor": 15.3}]}, "by_thermodynamics": {"about": "Each reactant's most favourable overall reaction by itself or with the film, whatever its rate, among the calculated solids and this network's gases, by rev-vdW-DF2's free energy at 300 °C.", "MoCl5": {"reaction": "3/2 Mo(s) + MoCl5(g) → 5/2 MoCl2(s)", "electronic energy, and free energy at 200, 300 and 400 °C with each gas at 1 bar, in eV": {"rev-vdW-DF2": [-3.11, -1.89, -1.65, -1.41], "r²SCAN+rVV10": [-3.41, -2.19, -1.95, -1.71], "optB88-vdW": [-3.35, -2.12, -1.88, -1.64], "RPBE": [-1.74, -0.52, -0.28, -0.04]}, "agreement": "The functionals agree on the sign at 300 °C, where they differ by up to 1.67 eV, or 116% of its mean size."}, "N2H4": {"reaction": "4 Mo(s) + N2H4(g) → 2 Mo2N(s) + 2 H2(g)", "electronic energy, and free energy at 200, 300 and 400 °C with each gas at 1 bar, in eV": {"rev-vdW-DF2": [-2.49, -3.43, -3.52, -3.62], "r²SCAN+rVV10": [-2.29, -3.23, -3.32, -3.42], "optB88-vdW": [-2.59, -3.53, -3.63, -3.73], "RPBE": [-1.28, -2.22, -2.32, -2.42]}, "agreement": "The functionals agree on the sign at 300 °C, where they differ by up to 1.31 eV, or 41% of its mean size."}}, "decomposition_in_the_gas": {"method": "Single points in Gaussian bases in our DFT code, on PBE0-D3(BJ) structures, for the single steps that a search with the learned potential OrbMol-v2 found likeliest. Saddles have transition-state theory's rates, and bonds that break without one a ceiling, from rejoining at every collision. The rates are for 10 Pa of the vapour in 100 Pa of N2, and are forward ones alone, so less is lost where the products rejoin. Surfaces, chains and routes of several steps aren't counted, and can be far faster. Against 5 measured rates of silanes' and aluminium alkyls' eliminations at high pressure, the rates were off by a mean factor of 18.1 in ωB97M-V, 19.8 in PBE0-D3(BJ) and 86.0 in r²SCAN-D4. As free-energy barriers, in ωB97M-V, 8 differences between them of over 0.2 eV (0.68 on average) were 29% off, and 100% had the right sign. So ωB97M-V missed our pass mark (tenfold, with differences under 50% off and 85% right in sign). No transition metal's rate was checked, nor the slowing at low pressure. These rates aren't in the simulation.", "MoCl5": {"fastest_at_400_°C": "MoCl5 → MoCl4 + Cl", "log10 of a ceiling on the calculated channels' forward rate per second at 200, 300 and 400 °C": {"ωB97M-V": [-2.2, 0.4, 2.0], "PBE0-D3(BJ)": [-3.7, -0.8, 1.1], "r²SCAN-D4": [-5.9, -2.4, -0.1], "ωB97M(2)": [-4.0, -1.0, 0.9], "CCSD(T)": [-3.0, -0.3, 1.5]}}, "N2H4": {"fastest_at_400_°C": "N2H4 → 2 NH2", "doubts": ["The total lacks N2H4 → NHNH + H2, which has no rate but may be faster."], "log10 of a ceiling on the calculated channels' forward rate per second at 200, 300 and 400 °C": {"ωB97M-V": [-16.7, -11.6, -8.0], "PBE0-D3(BJ)": [-16.1, -11.1, -7.6], "r²SCAN-D4": [-13.5, -9.0, -5.9], "ωB97M(2)": [-16.8, -11.7, -8.1], "CCSD(T)": [-15.6, -10.7, -7.3]}}}}, "simulated_growth": {"about": "Simulated every 25 °C. Growth is the metal's atoms a nm² in the last cycle, and counts from 0.15. It's unlimited, as in chemical vapour deposition, if it's over 30 or if a dose of the precursor by itself still deposits over a quarter as much after 200 to 1,900 s of it, on the shared steps, which lack any traps or routes that this cycle's add. That deposit may then still be changing, by tenfold or more. What one reactant deposits otherwise is named at about that share, and etching is a net loss of the metal. Such rates assume an endless supply of gas. Self-limited growth needn't be saturated, since the cycle may clear the residues that stop a reactant by itself. A window is where growth is self-limited, the metal's share of the deposit is within 9 at.% of the film's, the precursor doesn't go on depositing with its residues, and no foreign solid is named. One is named only if it's favoured at the end of every dose (in unlimited growth, of the precursor's), among the elements and the incomplete set of compounds, nearly all binary, that were calculated. The face also has to hold over one atom a nm² of each of its foreign elements, even if only in whole ligands, so a solid may be favoured within a window too. Of several, the one that gains most for each of its atoms is named, though another may be more stable. All four functionals put every checked deposition from a halide, a carbonyl or RuO4 too far uphill, by about half of its enthalpy's mean size, so a lack of growth, or etching, may be false even where they agree.", "doubt": "Near or below the simulated amounts of Cl* and N*, DFT's layers rebuild the face or react, so their saturation is unsure, and a real face may go on reacting.", "rev-vdW-DF2": {"outcomes": {"50 to 125 °C": "no growth of Mo, with solid MoCl2 favoured", "150 °C": "no growth of Mo, with solid MoN favoured", "175 to 225 °C": "etching, with solid MoN favoured", "250 to 275 °C": "etching, with solid Mo2N favoured", "300 to 650 °C": "etching"}, "°C": [100, 150, 200, 250, 300, 350, 400], "Mo in a cycle": [0, 0, -1.1, -1.0, -0.96, -0.69, -1.1], "Mo from the precursor alone": [0, 0, 0, 0, 0, -0.038, -2.7], "at_150_°C_where_the_cycles_give_no_growth": {"left_on_each_nm2": {"N*": 14, "Cl*": 10, "Mo*": 0.12}}}, "r²SCAN+rVV10": {"outcomes": {"50 to 150 °C": "no growth of Mo, with solid MoCl2 favoured", "175 °C": "no growth of Mo, with solid MoN favoured", "200 to 275 °C": "etching, with solid MoN favoured", "300 to 650 °C": "etching"}, "°C": [100, 150, 200, 250, 300, 350, 400], "Mo in a cycle": [0, 0, -1.0, -1.0, -1.0, -0.92, -0.41], "Mo from the precursor alone": [0, 0, 0, 0, 0, 0, -0.015], "at_175_°C_where_the_cycles_give_no_growth": {"left_on_each_nm2": {"N*": 14, "Cl*": 9.9, "Mo*": 0.072}}}, "optB88-vdW": {"outcomes": {"50 °C": "no growth of Mo, with solid MoN favoured", "75 to 150 °C": "no growth of Mo, with solid MoCl2 favoured", "175 °C": "no growth of Mo, with solid MoN favoured", "200 to 275 °C": "etching, with solid MoN favoured", "300 to 650 °C": "etching"}, "°C": [100, 150, 200, 250, 300, 350, 400], "Mo in a cycle": [0, 0, -1.0, -0.99, -0.95, -0.82, -1.3], "Mo from the precursor alone": [0, 0, 0, 0, 0, -0.031, -2.1], "at_175_°C_where_the_cycles_give_no_growth": {"left_on_each_nm2": {"N*": 14, "Cl*": 9.4, "Mo*": 0.24}}}, "RPBE": {"outcomes": {"50 to 150 °C": "no growth of Mo, with solid MoCl2 favoured", "175 to 650 °C": "etching"}, "°C": [100, 150, 200, 250, 300, 350, 400], "Mo in a cycle": [0, 0, -2.0, -2.0, -2.5, -11, -140], "Mo from the precursor alone": [0, 0, -0.4, -2.0, -2.5, -12, -140], "at_150_°C_where_the_cycles_give_no_growth": {"left_on_each_nm2": {"N*": 8.9, "Cl*": 7.7, "Mo*": 0.33}}}, "rev-vdW-DF2, if every adsorbate crowds every other": {"50 to 325 °C": "no growth of Mo, with solid MoCl2 favoured", "350 to 650 °C": "etching"}, "rev-vdW-DF2, if a metal atom can join or leave the film with one halogen, as at a kink": {"50 to 125 °C": "no growth of Mo, with solid MoCl2 favoured", "150 °C": "no growth of Mo, with solid MoN favoured", "175 to 225 °C": "etching, with solid MoN favoured", "250 to 275 °C": "etching, with solid Mo2N favoured", "300 to 650 °C": "etching"}}, "one_simulated_cycle": {"about": "Cycle 3 of rev-vdW-DF2's simulation at 400 °C, on each nm². Only the largest amounts are given.", "doses": [{"dose": "MoCl5", "gases_given_off_less_taken_up": {"MoCl4(g)": 240, "MoCl5(g)": -240, "Cl2(g)": 120, "N2(g)": 0.13, "Cl(g)": 0.0062}, "left_after_its_purge": {"N*": 6.7, "Cl*": 2.2, "MoCl3*": 2.2, "Mo*": 0.97}}, {"dose": "N2H4", "gases_given_off_less_taken_up": {"H2(g)": 19000, "N2H4(g)": -9500, "N2(g)": 9500, "HCl(g)": 2.1}, "left_after_its_purge": {"N*": 6.9, "Cl*": 6.5, "Mo*": 0.97}}]}, "simulated_window_up_to_400_°C": {"rev-vdW-DF2": "none", "r²SCAN+rVV10": "none", "optB88-vdW": "none", "RPBE": "none", "agreement": "No functional has one.", "rev-vdW-DF2, if every adsorbate crowds every other": "none", "rev-vdW-DF2, if a metal atom can join or leave the film with one halogen, as at a kink": "none"}}